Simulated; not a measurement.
{"formula": "LiNiPdO4", "space_group": "Imma", "property": "band gap", "method": {"name": "HSE06, without phonons or spin–orbit coupling", "program": "dft", "known_error": "In our tests on 44 magnetic insulators of 3d metals, HSE06 missed the measured gap, mostly an edge of absorption, by 0.7 eV on average, and was usually too wide."}, "notes": ["The least direct gap is taken within one spin.", "HSE06's band edges were sought on its k-mesh, at points where the ground state's bands lie at or near their edges, and where its own levels pointed to a narrower gap. So a place that symmetry doesn't fix is usually taken from those bands, and is only rough.", "HSE06 can hold up moments and open a false gap in a compound that is really a metal, as many with one d electron or a mixed valence are.", "Coordinates of k are in the reciprocal axes of the conventional cell.", "The remaining notes are on the crystal's structure and ground state.", "r²SCAN+U can choose the wrong magnetic order, or give one to a crystal that really has none."], "caution": "The crystal's structure or ground state is in some doubt; see the notes after the results.", "structure": {"cell": {"a": 5.638, "b": 5.969, "c": 8.535}, "sites": [["Li", "4e", 0, 0.25, 0.6391], ["Ni", "4c", 0.25, 0.25, 0.25], ["Pd", "4a", 0, 0, 0], ["O", "8h", 0, 0.0366, 0.2326], ["O", "8i", 0.2349, 0.25, 0.0042]], "relaxed_in": "r²SCAN+U (U = 2.4 eV on Ni)", "starting_structure": "a calculated one from the Alexandria database"}, "values": {"band_gap_eV": 2.07, "gap_type": "indirect", "valence_top_at": "Γ", "conduction_bottom_at": "near k = (0.5, 0.4, 0.5)", "least_direct_gap_eV": 2.34, "least_direct_gap_at": "near k = (0.5, 0.33, 0.5)", "sizes_of_the_largest_moments_within_atomic_spheres_μB": {"Ni": 0.9}}, "ground_state": {"method": "r²SCAN+U", "program": "dft", "energy_above_hull_meV_per_atom": 0, "band_gap_eV": 0.45, "magnetic_order": "ferromagnetic", "kind_of_order_is_decided_in_this_method": false}, "notes_on_the_results": {"notes": ["Both edges belong to the majority spin.", "The remaining notes are on the crystal's structure and ground state.", "The magnetic order is undecided, since the lowest states are too close to rank with confidence.", "The gap depends on the order: in r²SCAN+U and on the same k-points, another state, with opposed spins and no net moment, has a gap that is 0.24 eV wider."]}, "run_times": {"this_property": ["HSE06 single point with band energies (14 atoms, 48 k-points, bands at 5 k-points, spin-polarised): 31 s on 16 vCPUs (Intel Xeon)."]}}